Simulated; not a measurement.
{"formula": "LiMn4O8", "space_group": "P2_12_12_1", "property": "band gap and magnetic moments under pressure", "method": {"name": "r²SCAN+U (U = 1.7 eV on Mn), from cells of slightly less and more volume with the shape and atoms relaxed, at 0 K", "program": "dft", "known_error": "In our tests of r²SCAN on nine mostly stiff crystals without moments, the gap's dE/d ln V was on average 1.0 eV from the measured one and its dE/dP 7 meV per GPa, though a soft crystal's error per GPa can be many times that, and those tests say nothing of a magnet's slopes."}, "notes": ["The remaining notes are on the crystal's structure and ground state.", "In our tests on oxides, the gap in r²SCAN with a U missed measured ones by 0.5 eV on average, and was about as often too wide as too narrow.", "r²SCAN+U can choose the wrong magnetic order, or give one to a crystal that really has none.", "With a U, an order of the d orbitals can distort a crystal far more than it really does."], "caution": "Some of these results are doubtful; see the notes after them.", "structure": {"cell": {"a": 8.079, "b": 8.092, "c": 8.36}, "sites": [["Li", "4a", 0.0052, 0.0047, 0.4991], ["Mn", "4a", 0.1205, 0.8719, 0.8741], ["Mn", "4a", 0.1216, 0.1263, 0.1249], ["Mn", "4a", 0.1251, 0.3825, 0.3658], ["Mn", "4a", 0.127, 0.6243, 0.614], ["O", "4a", 0.1043, 0.8994, 0.1342], ["O", "4a", 0.1051, 0.111, 0.8994], ["O", "4a", 0.1155, 0.616, 0.3865], ["O", "4a", 0.1162, 0.3894, 0.5931], ["O", "4a", 0.1346, 0.631, 0.8466], ["O", "4a", 0.1359, 0.1473, 0.3553], ["O", "4a", 0.1371, 0.3676, 0.1348], ["O", "4a", 0.1456, 0.8572, 0.6197]], "relaxed_in": "r²SCAN+U (U = 1.7 eV on Mn)", "starting_structure": "a measured one from the Crystallography Open Database"}, "values": {"gap_slope_with_pressure_meV_per_GPa": -2.8, "gap_slope_with_log_volume_eV": 0.33, "least_direct_gap_slope_with_log_volume_eV": 0.94, "log_moment_slope_with_log_volume": 0.36, "hydrostatic_bulk_modulus_GPa": 120}, "ground_state": {"method": "r²SCAN+U", "program": "dft", "energy_above_hull_meV_per_atom": 34, "band_gap_eV": 1.25, "magnetic_order": "antiferromagnetic"}, "notes_on_the_results": {"notes": ["With 2% less and more volume (steps of 0.02 in ln V), and the shape and atoms relaxed, in the same magnetic order, the pressure changes by +2.49 and −2.31 GPa, which is a bulk modulus of 120 GPa. Each 1% of volume changes a by 0.32%, b by 0.32% and c by 0.36%.", "The r²SCAN+U gap changes by −8 meV when squeezed and by +6 meV when stretched, so dE/d ln V is 0.33 eV and dE/dP is −2.8 meV per GPa.", "The least direct gap changes by −21 meV when squeezed and by +17 meV when stretched, so its dE/d ln V is 0.94 eV and its dE/dP is −7.8 meV per GPa.", "The integral of the spin density's size, which is 1.07 μB per atom, changes by −0.70% when squeezed and by +0.73% when stretched, so d ln m/d ln V is 0.36.", "A slope of under 1 eV in the volume is within the method's error, so even its sign is unsure.", "The remaining notes are on the crystal's structure and ground state.", "The crystal's relaxation began in space group P2_13 with 52 atoms in the primitive cell, and didn't keep that symmetry."]}, "run_times": {"this_property": ["r²SCAN+U relaxation in a fixed cell, 6 runs (52 atoms, 96 k-points, spin-polarised): from 3.3 min (2 steps) to 14 min (8 steps) on 16 vCPUs (Intel Xeon), summing to 50 min.", "r²SCAN+U single point with band energies, 3 runs (52 atoms, 96 k-points, bands at 47 k-points, spin-polarised): 3.0 to 3.1 min each on 16 vCPUs (Intel Xeon), summing to 9.2 min.", "Together these used 16 vCPU-hours."]}}